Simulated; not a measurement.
{"formula": "AgCuO2", "space_group": "C2/m", "property": "Seebeck coefficient against doping and temperature", "of": {"carriers": "holes"}, "method": {"name": "Boltzmann equation at a constant relaxation time, on r²SCAN's bands with spin–orbit coupling", "program": "The DFT code and BoltzTraP2 26.3.1", "known_error": "In our tests on six undoped semimetals at 300 K, it had the wrong sign in four, and missed the measured coefficients by 9 to 177 μV/K. In later tests with the DFT code on ScAs and WSi₂, whose bands overlap by over 1 eV, it had the right signs, and missed their small coefficients by up to 7 μV/K. In our tests on 18 doped crystals with gaps under 1 eV in r²SCAN, it missed 76 measured coefficients by 24 μV/K in the median, and nine in ten by under 100."}, "notes": ["BoltzTraP2 interpolated the bands from 759 k-points that symmetry leaves distinct, and misses further points near the edges by about 1 meV.", "Each mass is that of one parabolic band with as many holes and the same conductivity or Seebeck coefficient. Those are of the holes alone, and count the undoped crystal's own among them.", "The values without an axis are for grains of all orientations side by side. In so low a symmetry the axes are the conductivity's principal ones, which are found anew at each doping and temperature.", "While one sign of carrier conducts, the coefficient depends on how the relaxation time changes with energy, and not on its length. The second set of values has scattering in proportion to the density of states, which in doped crystals missed measurements by more, nearly always falling short, and sometimes had the wrong sign. Among undoped semimetals it had the measured sign in CoSi, NbP, NbAs, TaAs and ScAs, but on r²SCAN's bands not in Fe₂VAl.", "Doping only moves the Fermi level in the static crystal's bands, which is crude at 10²¹ per cm³. Phonon drag and polarons are left out, and whether the crystal can be so doped or so heated isn't calculated.", "The remaining notes are on the crystal's structure and ground state.", "A real form can lie above another if it is made at high pressure or temperature. DFT can also misrank two forms, as r²SCAN puts rutile above anatase, and hcp Co above bcc.", "r²SCAN binds monovalent Cu in oxides too weakly against divalent Cu and the metal, by about 0.1 eV for each Cu atom in our test against measurement. So it makes Cu₂O unstable against CuO and Cu, though the real one is stable."], "caution": "Some of these results are doubtful; see the notes after them.", "values": {"net_doping_per_cm3": [1e+18, 1e+19, 1e+20, 1e+21], "seebeck_coefficient_microvolt_per_K": {"300 K": [-21, -18, 16, 85], "600 K": [-20, -19, -5, 82], "900 K": [-21, -20, -13, 48]}, "seebeck_coefficient_with_scattering_by_density_of_states_microvolt_per_K": {"300 K": [-2, 0, 18, 68], "600 K": [22, 23, 30, 71], "900 K": [19, 19, 23, 52]}, "seebeck_coefficient_by_axis_microvolt_per_K": {"best conducting": {"300 K": [21, 24, 58, 94], "600 K": [27, 29, 42, 106], "900 K": [25, 26, 33, 83]}, "second": {"300 K": [-134, -133, -111, 77], "600 K": [-141, -140, -131, 44], "900 K": [-138, -138, -134, -55]}, "third": {"300 K": [90, 91, 95, 44], "600 K": [65, 65, 66, -3], "900 K": [47, 47, 48, 30]}}, "conductivity_over_relaxation_time_1e18_per_ohm_m_s": {"300 K": [9.9, 9.9, 10, 26], "600 K": [23, 23, 23, 31], "900 K": [37, 37, 37, 41]}, "conductivity_over_relaxation_time_by_axis_1e18_per_ohm_m_s": {"best conducting": {"300 K": [16, 16, 17, 54], "600 K": [40, 40, 41, 64], "900 K": [68, 68, 69, 83]}, "second": {"300 K": [9.8, 9.6, 8.4, 16], "600 K": [21, 21, 20, 18], "900 K": [33, 33, 32, 26]}, "third": {"300 K": [3.9, 4.0, 4.5, 7.5], "600 K": [7.6, 7.6, 7.9, 9.8], "900 K": [11, 11, 11, 13]}}, "undoped_seebeck_coefficient_microvolt_per_K": {"300 K": -21, "600 K": -20, "900 K": -21}, "undoped_seebeck_coefficient_with_scattering_by_density_of_states_microvolt_per_K": {"300 K": -2, "600 K": 22, "900 K": 19}, "undoped_seebeck_coefficient_by_axis_microvolt_per_K": {"best conducting": {"300 K": 20, "600 K": 27, "900 K": 25}, "second": {"300 K": -135, "600 K": -141, "900 K": -138}, "third": {"300 K": 90, "600 K": 65, "900 K": 47}}, "undoped_conductivity_over_relaxation_time_1e18_per_ohm_m_s": {"300 K": 9.9, "600 K": 23, "900 K": 37}, "undoped_conductivity_over_relaxation_time_by_axis_1e18_per_ohm_m_s": {"best conducting": {"300 K": 16, "600 K": 40, "900 K": 68}, "second": {"300 K": 9.8, "600 K": 21, "900 K": 33}, "third": {"300 K": 3.9, "600 K": 7.6, "900 K": 11}}, "undoped_carriers_of_each_sign_per_cm3": {"300 K": 1.7e+20, "600 K": 4.6e+20, "900 K": 8.2e+20}, "fermi_level_below_the_valence_band_top_eV": {"300 K": [0.01, 0.01, 0.02, 0.1], "600 K": [0.02, 0.02, 0.03, 0.09], "900 K": [0.03, 0.03, 0.04, 0.09]}, "conductivity_mass_in_electron_masses": {"300 K": [1.1, 1.1, 1.1, 1.1], "600 K": [1.2, 1.2, 1.2, 1.2], "900 K": [1.2, 1.2, 1.2, 1.3]}, "seebeck_mass_in_electron_masses": {"300 K": [3.5, 3.5, 3.5, 3.2], "600 K": [3.1, 3.1, 3.1, 2.9], "900 K": [2.8, 2.8, 2.7, 2.7]}, "highest_power_factor_over_relaxation_time_1e10_W_per_m_K2_s": {"300 K": 19, "600 K": 21, "900 K": 9.5}, "doping_at_that_power_factor_per_cm3": {"300 K": 1e+21, "600 K": 1e+21, "900 K": 1e+21}, "seebeck_coefficient_at_that_power_factor_microvolt_per_K": {"300 K": 87, "600 K": 82, "900 K": 48}, "overlap_of_these_bands_eV": 0.03}, "structure": {"cell": {"a": 6.18, "b": 2.781, "c": 5.909, "beta": 108.84}, "sites": [["Ag", "2a", 0, 0, 0], ["Cu", "2d", 0, 0.5, 0.5], ["O", "4i", 0.1324, 0, 0.7047]], "relaxed_in": "r²SCAN", "starting_structure": "a measured one from the Crystallography Open Database"}, "ground_state": {"method": "r²SCAN", "program": "dft", "energy_above_hull_meV_per_atom": 28, "magnetic_order": "none"}, "notes_on_the_results": {"notes": ["The undoped crystal's own electrons and holes change the coefficient by 10 μV/K or more up to 10²⁰ per cm³ at 300 K, up to 10²¹ at 600 K and up to 10²¹ at 900 K, and the second set's often at heavier doping and lower temperature too. Those values, of which some even have their sign reversed, hang on the overlap, and on giving electrons and holes the same relaxation time. r²SCAN can close a real gap. HSE06 gives these bands a gap of 0.83 eV.", "The bands have an overlap of 0.03 eV, against a gap or overlap of under 0.05 eV without spin–orbit coupling. A narrow gap or an overlap can change much with the method, and these results with it.", "Within 0.3 eV of their top, the valence bands have maxima at the zone-boundary point k = (0.5, 0.5, −0.5) (2 valleys). Here k is in the reciprocal axes of the conventional cell. Valleys with a barrier of under 15 meV between them count as one.", "If the real crystal has a gap, even HSE06 may leave it too narrow or closed, since the structure was relaxed without one, which can move the bonds that set it.", "The undoped values hang on the overlap, and the coefficient above all on the assumption that electrons and holes have the same relaxation time. At 600 and 900 K the two sets disagree even in its sign, so the bands alone don't settle it.", "The highest power factor is sought among the dopings of 10¹⁷ to 10²¹ per cm³ that give the coefficient the carriers' own sign, and leave the Fermi level within 0.5 eV of the overlap. At 600 and 900 K it is still rising at one of those limits. At 300, 600 and 900 K its coefficient is under 100 μV/K in size, so the carriers' own conduction of heat would leave a poor thermoelectric.", "The remaining notes are on the crystal's structure and ground state.", "The crystal lies 28 meV per atom above another structure of this formula, in space group P6_3/mmc.", "The ground state's bands, in r²SCAN, touch or overlap only slightly, and that functional can close a real gap."]}, "run_times": {"this_property": ["r²SCAN+SOC single point with band energies, 3 runs (4 atoms, 1,152 k-points): from 14 s (bands at 221 k-points) to 15 s (bands at 307 k-points) on 16 vCPUs (AMD EPYC), summing to 43 s.", "BoltzTraP2, band interpolation and Boltzmann transport (4 atoms, 3 bands, 759 irreducible k-points): 14 s on 4 vCPUs (AMD EPYC).", "BoltzTraP2, band interpolation and search for valleys (4 atoms, 3 bands, 759 irreducible k-points): 12 s on 4 vCPUs (AMD EPYC).", "Together these used 13 vCPU-minutes."]}}